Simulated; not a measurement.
{"formula": "RaReO4", "space_group": "I4_1/a", "property": "relaxed structure and formation energy", "method": {"name": "r²SCAN", "program": "our DFT code", "known_error": "On oxides and halides in our tests, it missed measured formation enthalpies by 0.07 eV per atom and volumes by 1% on average."}, "notes": ["A learned potential took the relaxation's first steps, and DFT finished it. No distortion of lower symmetry was looked for, except any that an order of spins or orbitals brings, so the crystal may be unstable against one.", "The values with spin–orbit coupling rest on a further run, with no atom moved and the spins started along c. All the others leave it out. In our tests on six compounds, our DFT code and VASP differed by 0.01 eV per atom on average in the coupling's effect on the formation energy.", "The hull is built from a list of measured and predicted phases of these elements, in the same method. Most of those were relaxed by a learned potential and then loosely by DFT, which in a few left the potential's cell as it was.", "In our tests the cohesive energies of 22 transition metals missed by 0.4 eV per atom on average, and a compound carries its elements' errors in proportion.", "The formation energy is relative to bcc Ra, hcp Re and O₂ molecules.", "Our list of phases has no other structure of this formula, so none was compared.", "Nearly all the compounds of Ra from which the hull is built are copies of like elements' compounds, so a missing competing phase is likelier than usual.", "Radium has no stable isotope, so this crystal is radioactive.", "Its gap is called direct or indirect in the zone of the magnetic cell, which is twice as large as the crystal's primitive cell and folds its bands.", "The magnetic orders were compared without spin–orbit coupling, which is strong on Re, and can change which is lowest.", "r²SCAN can choose the wrong magnetic order, or give one to a crystal that really has none."], "caution": "Some of these results are doubtful; see the notes after them.", "structure": {"origin_choice": 2, "cell": {"a": 5.792, "c": 12.955}, "sites": [["Ra", "4a", 0, 0.25, 0.125], ["Re", "4b", 0, 0.25, 0.625], ["O", "16f", 0.1056, -0.0007, 0.3099]], "relaxed_in": "r²SCAN", "before_relaxation": {"source": "a guess, made by putting other elements into another crystal's structure, with its cell estimated from like compounds, by learned potentials and a fit to DFT's volumes", "space_group": "I4_1/a", "origin_choice": 2, "cell": {"a": 5.761, "c": 12.873}, "sites": [["Ra", "4a", 0, 0.25, 0.125], ["Re", "4b", 0, 0.25, 0.625], ["O", "16f", 0.0791, 0.0119, 0.3111]]}}, "values": {"formation_energy_eV_per_atom": -2.301, "energy_above_hull_meV_per_atom": 0, "cohesive_energy_eV_per_atom": 5.7, "band_gap_eV": 0.96, "gap_is_direct": false, "least_direct_gap_eV": 1.05, "density_g_per_cm3": 7.28, "volume_Å3_per_atom": 18.11, "magnetic_order": "antiferromagnetic", "kind_of_order_is_decided_in_this_method": true, "net_moment_μB_per_formula_unit": 0.0, "formation_energy_with_spin_orbit_eV_per_atom": -2.289, "band_gap_with_spin_orbit_eV": 0.94, "dimensions_of_bonding": 3, "is_polar": false, "nearest_neighbours_Å": {"Re–O": 1.78, "Ra–O": 2.84}, "neighbours": {"Ra": "8 O (4 at 2.84 and 4 at 2.87 Å) [RaO₈ triangular dodecahedron]", "Re": "4 O at 1.78 Å [ReO₄ tetrahedron, angles 103 to 123°]", "O": "1 Re at 1.78 Å and 2 Ra at 2.84 and 2.87 Å"}, "lowest_mixture_of_other_formulas": [{"formula": "Ra3Re2O9", "space_group": "R-3m", "share_of_atoms": 0.667, "formation_energy_eV_per_atom": -2.424, "structure_is_by_analogy": true}, {"formula": "RaRe2O8", "space_group": "P-3m1", "share_of_atoms": 0.262, "formation_energy_eV_per_atom": -2.146, "structure_is_by_analogy": true}, {"formula": "ReO2", "space_group": "Pbcn", "share_of_atoms": 0.071, "formation_energy_eV_per_atom": -1.644, "structure_is_from": "the Materials Project"}], "energy_above_that_mixture_meV_per_atom": -5}, "notes_on_the_results": {"notes": ["Through its 8 O, Ra shares edges with 4 Ra, and corners with 8 Re. Through its 4 O, Re shares corners with 8 Ra.", "The relaxed crystal is itself among the listed phases, one built by analogy with a form of BaReO₄.", "Without a U, the gap in r²SCAN of a compound with moments on an open d shell can be several times too narrow."]}, "run_times": {"relaxation_and_ground_state": ["The learned potential PET-MAD, first guess at the structure, which DFT may not use (12 atoms): 13 s on 4 vCPUs (Intel Xeon).", "Our DFT code, r²SCAN single point, 7 runs (12 atoms): from 8 s (75 k-points, light settings) to 49 s (4×4×4 k-mesh, spin-polarised) on 4 vCPUs (Intel Xeon), summing to 2.6 min.", "Our DFT code, r²SCAN single point, 7 runs (spin-polarised): from 13 s (12 atoms, 200 k-points) to 67 s (24 atoms, 128 k-points) on 16 vCPUs (Intel Xeon), summing to 3.0 min.", "Our DFT code, r²SCAN relaxation (12 atoms, 75 k-points, spin-polarised, 7 steps): 41 s on 16 vCPUs (Intel Xeon).", "Our DFT code, r²SCAN single point with band energies, 3 runs (24 atoms, spin-polarised): from 22 s (30 k-points, bands at 17 k-points) to 2.9 min (128 k-points, bands at 188 k-points) on 16 vCPUs (Intel Xeon), summing to 4.5 min.", "Our DFT code, r²SCAN+SOC single point with band energies (24 atoms, 30 k-points, bands at 17 k-points): 3.3 min on 16 vCPUs (Intel Xeon).", "Together these used 3.2 vCPU-hours."]}}